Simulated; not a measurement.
{"material": "CuPd(110) on Ca-ended CaZrO₃(010) (orthorhombic perovskite structure)", "family": "metal films on oxides and halides", "design": {"metal": "CuPd(110)", "substrate": "CaZrO3(010):Ca"}, "interface": "CuPd(110) on Ca-ended CaZrO₃(010) (orthorhombic perovskite structure)", "metal_structure": "caesium chloride", "model": "A clean film on a clean face, at 0 K. It is strained to a common cell with at least six of its atoms to a layer, and never to a smaller one or a multiple of that, even where the two lattices match, so it usually meets the face at many different sites. The work of adhesion is the work to part them, or twice the metal's surface energy if that is less. The contact angle follows from it by the Young–Dupré equation.", "method": "r²SCAN+rVV10 with PAW at 450 eV, in the DFT code. The learned potential PET-MAD searched for the face's reconstruction and the film's placing, and DFT relaxed the lowest that it found, with the ceramic's lower half held and the film's outer layers rigid. There is no dipole correction. Each material's crystal and surface energy, and an insulator's band edges, were calculated once beforehand, and aren't among this design's timed runs.", "check_against_measurements": {"summary": "The work of adhesion was compared with published wetting, mostly read at second hand (Harding 1970, Ogino 1973, Li 1992, Gladkikh 2015, and others). Nearly all is of liquid drops, whose works were divided by 0.78, the median ratio of the liquids' measured tensions to the calculated surface energies. On 46 pairs, changes were 0.73 J/m² off, against 0.84 for predicting none, but changes of substrate alone were no better than predicting none, and Fe, Co and Ni on silica came out about 1 J/m² too low. So the least change is supported only for a change of metal. A single contact angle, fitted to all pairs, does better, at 0.60. Pairs that reacted in the laboratory were left out, though some are allowed here, such as Ti on MgO. The angle was not scored, and the height and the barrier are unchecked. Three pairs that were found later, on Y₂O₃ and BaTiO₃, were missed by 0.4 to 0.6 J/m², and leave those figures nearly as they are. Only 16 of the listed crystals were compared, so the rest are unchecked, as are films of Sb, Bi and compounds.", "properties": {"work of adhesion": {"bar": "missed, with an error in a change of 0.73 J/m² where at most 0.45 was allowed, and 73% of signs right where 80% were needed", "least_change_taken_as_resolved": "0.8 J/m²"}}, "failed": {"a work of adhesion's change between two substrates": "an error in a change of 0.68 J/m², against a bar of 0.45 and 0.60 for predicting no change"}}, "warnings": ["This face's ending names its highest atoms, or an ionic crystal's highest cation, which needn't make up its whole outer plane.", "The film is perfectly ordered, and none of its elements is let gather at a face. Its contact angle is only formal."], "work_of_adhesion_J_per_m2": 1.18, "work_to_part_J_per_m2": 1.18, "work_to_part_before_sides_relax_J_per_m2": 1.49, "work_to_part_by_PET_MAD_J_per_m2": 0.82, "given_back_as_sides_relax_J_per_m2": {"film": 0.22, "ceramic": 0.09}, "contact_angle_degrees": 113, "metal_surface_energy_J_per_m2": 1.95, "ceramic_surface_energy_mean_of_both_faces_J_per_m2": 1.48, "first_layer_above_highest_ceramic_atom_angstrom": 2.34, "first_layer_to_nearest_ceramic_atom": {"Cu–Ca": {"least_angstrom": 2.82, "mean_angstrom": 3.03, "film_atoms": 8, "film_atoms_near_the_least": 6, "near_means_within_angstrom": 0.35}, "Cu–O": {"least_angstrom": 1.98, "mean_angstrom": 2.95, "film_atoms": 8, "film_atoms_near_the_least": 2, "near_means_within_angstrom": 0.35}, "Cu–Zr": {"least_angstrom": 3.93, "mean_angstrom": 4.65, "film_atoms": 8, "film_atoms_near_the_least": 2, "near_means_within_angstrom": 0.35}, "Pd–Ca": {"least_angstrom": 2.89, "mean_angstrom": 3.02, "film_atoms": 8, "film_atoms_near_the_least": 8, "near_means_within_angstrom": 0.35}, "Pd–O": {"least_angstrom": 2.24, "mean_angstrom": 2.84, "film_atoms": 8, "film_atoms_near_the_least": 4, "near_means_within_angstrom": 0.35}, "Pd–Zr": {"least_angstrom": 4.21, "mean_angstrom": 4.6, "film_atoms": 8, "film_atoms_near_the_least": 4, "near_means_within_angstrom": 0.35}}, "in_the_top_angstrom_of_a_cell_of_the_bare_face": "2 O and 2 Ca", "area_angstrom2": 96.1, "film_principal_strains": [-0.005, -0.0298], "angle_as_laid_between_film_shortest_in_plane_bond_and_face_shortest_repeat_degrees": 34.6, "k_mesh": [5, 2, 1], "electron_barrier_with_HSE06_edges_eV": 2.6, "ceramic_HSE06_gap_on_its_mesh_eV": 5.66, "barrier_range_over_the_middle_atoms_eV": 0.21, "barrier_definition": "The bulk's HSE06 conduction edge, lined up on the electrostatic potential at the slab's middle atoms, less the slab's r²SCAN+rVV10 Fermi level. The range is the span of those atoms' line-ups. That span is between single sites of a thin, relaxed slab, and isn't the mean's error. In 173 test designs the innermost atoms alone moved the mean by at most about 0.25 eV.", "bulk_HSE06_and_r2SCAN_edges_seconds_on_16_CPUs": 69, "crystals": ["CaZrO₃ is indexed in Pnma, with a = 5.755 Å, b = 7.991 Å, c = 5.565 Å, as DFT relaxed it. It started from the Crystallography Open Database's entry 1532747, which PET-MAD relaxed first.", "CuPd is indexed in Pm-3m, with a = 2.966 Å, as DFT relaxed it. It started from the Crystallography Open Database's entry 9008813, which PET-MAD relaxed first."], "structure_relaxed_by_PET_MAD": {"cell_angstrom": [[0.0, 5.755, 0.0], [-16.694, 0.0, 0.0], [0.0, 0.0, 34.258]], "elements": ["Ca", "Ca", "Ca", "Ca", "Ca", "Ca", "O", "O", "O", "O", "O", "O", "O", "O", "O", "O", "O", "O", "Zr", "Zr", "Zr", "Zr", "Zr", "Zr", "O", "O", "O", "O", "O", "O", "Ca", "Ca", "Ca", "Ca", "Ca", "Ca", "O", "O", "O", "O", "O", "O", "O", "O", "O", "O", "O", "O", "Zr", "Zr", "Zr", "Zr", "Zr", "Zr", "O", "O", "O", "O", "O", "O", "Ca", "Ca", "Ca", "Ca", "Ca", "Ca", "O", "O", "O", "O", "O", "O", "O", "O", "O", "O", "O", "O", "Zr", "Zr", "Zr", "Zr", "Zr", "Zr", "O", "O", "O", "O", "O", "O", "Ca", "Ca", "Ca", "Ca", "Ca", "Ca", "O", "O", "O", "O", "O", "O", "O", "O", "O", "O", "O", "O", "Zr", "Zr", "Zr", "Zr", "Zr", "Zr", "O", "O", "O", "O", "O", "O", "Pd", "Pd", "Pd", "Pd", "Pd", "Pd", "Pd", "Pd", "Cu", "Cu", "Cu", "Cu", "Cu", "Cu", "Cu", "Cu", "Pd", "Pd", "Pd", "Pd", "Pd", "Pd", "Pd", "Pd", "Cu", "Cu", "Cu", "Cu", "Cu", "Cu", "Cu", "Cu", "Pd", "Pd", "Pd", "Pd", "Pd", "Pd", "Pd", "Pd", "Cu", "Cu", "Cu", "Cu", "Cu", "Cu", "Cu", "Cu", "Pd", "Pd", "Pd", "Pd", "Pd", "Pd", "Pd", "Pd", "Cu", "Cu", "Cu", "Cu", "Cu", "Cu", "Cu", "Cu"], "positions_angstrom": [[-8.39, 5.416, 19.713], [-2.704, 5.396, 19.796], [-13.936, 5.428, 19.748], [-11.101, 2.544, 19.747], [-5.653, 2.515, 19.796], [0.031, 2.547, 19.717], [-7.873, 3.139, 19.891], [-2.203, 3.032, 19.891], [-13.263, 3.211, 19.84], [-6.154, 0.15, 19.892], [-0.486, 0.266, 19.893], [-11.773, 0.33, 19.835], [-9.459, 1.152, 18.315], [-3.854, 1.088, 18.362], [-14.995, 1.172, 18.318], [-10.053, 4.041, 18.308], [-4.498, 3.964, 18.361], [-15.581, 4.036, 18.327], [-8.355, 2.861, 17.923], [-2.795, 2.83, 17.934], [-13.866, 2.88, 17.925], [-11.178, 5.754, 17.922], [-5.557, 5.706, 17.935], [-16.688, 5.742, 17.925], [-7.274, 4.619, 17.44], [-1.723, 4.621, 17.522], [-12.853, 4.652, 17.394], [-6.623, 1.743, 17.523], [-1.076, 1.742, 17.442], [-12.194, 1.773, 17.396], [-8.304, 0.279, 15.885], [-2.71, 0.276, 15.907], [-13.865, 0.312, 15.864], [-5.638, 3.152, 15.907], [-0.048, 3.158, 15.887], [-11.176, 3.186, 15.868], [-8.924, 2.624, 15.875], [-3.383, 2.611, 15.889], [-14.5, 2.64, 15.866], [-10.544, 5.515, 15.863], [-4.966, 5.488, 15.89], [-16.118, 5.504, 15.878], [-6.652, 1.72, 14.346], [-1.095, 1.724, 14.334], [-12.211, 1.746, 14.31], [-7.253, 4.602, 14.332], [-1.696, 4.598, 14.346], [-12.833, 4.625, 14.307], [-11.13, 0.004, 13.888], [-5.562, -0.01, 13.894], [-16.695, -0.007, 13.887], [-8.346, 2.87, 13.885], [-2.786, 2.867, 13.894], [-13.912, 2.882, 13.889], [-10.031, 4.021, 13.424], [-4.468, 4.02, 13.418], [-15.608, 4.022, 13.415], [-9.434, 1.144, 13.414], [-3.88, 1.142, 13.419], [-15.01, 1.142, 13.427], [-8.423, 5.455, 11.866], [-2.859, 5.455, 11.866], [-13.988, 5.455, 11.866], [-11.053, 2.578, 11.866], [-5.488, 2.578, 11.866], [-16.618, 2.578, 11.866], [-7.742, 3.12, 11.866], [-2.177, 3.12, 11.866], [-13.307, 3.12, 11.866], [-6.17, 0.242, 11.866], [-0.605, 0.242, 11.866], [-11.734, 0.242, 11.866], [-9.476, 1.182, 10.366], [-3.911, 1.182, 10.366], [-15.04, 1.182, 10.366], [-10.001, 4.059, 10.365], [-4.437, 4.059, 10.365], [-15.566, 4.059, 10.365], [-8.345, 2.863, 9.888], [-2.78, 2.863, 9.888], [-13.91, 2.863, 9.888], [-11.132, 5.741, 9.888], [-5.567, 5.741, 9.888], [-0.002, 5.741, 9.888], [-7.23, 4.584, 9.385], [-1.665, 4.584, 9.385], [-12.795, 4.584, 9.385], [-6.682, 1.706, 9.384], [-1.117, 1.706, 9.384], [-12.247, 1.706, 9.384], [-8.19, 0.254, 7.749], [-2.625, 0.254, 7.749], [-13.755, 0.254, 7.749], [-5.721, 3.131, 7.749], [-0.157, 3.131, 7.749], [-11.286, 3.131, 7.749], [-8.982, 2.656, 7.872], [-3.417, 2.656, 7.872], [-14.546, 2.656, 7.872], [-10.495, 5.534, 7.872], [-4.93, 5.534, 7.872], [-16.06, 5.534, 7.872], [-6.766, 1.574, 6.319], [-1.201, 1.574, 6.319], [-12.33, 1.574, 6.319], [-7.146, 4.452, 6.319], [-1.581, 4.452, 6.319], [-12.711, 4.452, 6.319], [-11.0, 0.012, 5.963], [-5.436, 0.012, 5.963], [-16.565, 0.012, 5.963], [-8.476, 2.89, 5.963], [-2.911, 2.89, 5.963], [-14.04, 2.89, 5.963], [-10.056, 3.999, 5.5], [-4.492, 3.999, 5.5], [-15.621, 3.999, 5.5], [-9.42, 1.121, 5.5], [-3.855, 1.121, 5.5], [-14.985, 1.121, 5.5], [-16.894, 6.383, 22.126], [-12.393, 6.364, 22.164], [-8.422, 6.39, 22.465], [-20.736, 6.503, 22.464], [-16.656, 3.502, 22.478], [-12.707, 3.483, 22.128], [-8.196, 3.517, 22.142], [-21.029, 3.624, 22.448], [-18.827, 4.873, 22.536], [-14.683, 5.075, 22.504], [-10.43, 4.781, 22.396], [-6.176, 5.295, 21.787], [-18.901, 8.165, 21.778], [-14.664, 7.655, 22.399], [-10.414, 7.953, 22.507], [-6.26, 7.762, 22.532], [-18.756, 6.458, 24.479], [-14.492, 6.384, 24.602], [-10.405, 6.373, 24.527], [-6.255, 6.306, 24.512], [-18.693, 3.43, 24.523], [-14.593, 3.495, 24.522], [-10.434, 3.51, 24.606], [-6.23, 3.575, 24.493], [-16.664, 5.045, 24.474], [-12.487, 4.905, 24.329], [-8.355, 4.86, 24.446], [-20.769, 4.957, 24.555], [-16.605, 7.705, 24.443], [-12.479, 7.838, 24.336], [-8.302, 7.894, 24.481], [-20.889, 7.86, 24.556], [-16.648, 6.384, 26.66], [-12.474, 6.384, 26.66], [-8.3, 6.384, 26.66], [-20.821, 6.384, 26.66], [-16.648, 3.506, 26.66], [-12.474, 3.506, 26.66], [-8.3, 3.506, 26.66], [-20.821, 3.506, 26.66], [-18.734, 4.945, 26.66], [-14.561, 4.945, 26.66], [-10.387, 4.945, 26.66], [-6.214, 4.945, 26.66], [-18.734, 7.822, 26.66], [-14.561, 7.822, 26.66], [-10.387, 7.822, 26.66], [-6.214, 7.822, 26.66], [-18.734, 6.384, 28.758], [-14.561, 6.384, 28.758], [-10.387, 6.384, 28.758], [-6.214, 6.384, 28.758], [-18.734, 3.506, 28.758], [-14.561, 3.506, 28.758], [-10.387, 3.506, 28.758], [-6.214, 3.506, 28.758], [-16.648, 4.945, 28.758], [-12.474, 4.945, 28.758], [-8.3, 4.945, 28.758], [-20.821, 4.945, 28.758], [-16.648, 7.822, 28.758], [-12.474, 7.822, 28.758], [-8.3, 7.822, 28.758], [-20.821, 7.822, 28.758]]}, "structure_relaxed_by_DFT": {"cell_angstrom": [[0.0, 5.755, 0.0], [-16.694, 0.0, 0.0], [0.0, 0.0, 34.258]], "elements": ["Ca", "Ca", "Ca", "Ca", "Ca", "Ca", "O", "O", "O", "O", "O", "O", "O", "O", "O", "O", "O", "O", "Zr", "Zr", "Zr", "Zr", "Zr", "Zr", "O", "O", "O", "O", "O", "O", "Ca", "Ca", "Ca", "Ca", "Ca", "Ca", "O", "O", "O", "O", "O", "O", "O", "O", "O", "O", "O", "O", "Zr", "Zr", "Zr", "Zr", "Zr", "Zr", "O", "O", "O", "O", "O", "O", "Ca", "Ca", "Ca", "Ca", "Ca", "Ca", "O", "O", "O", "O", "O", "O", "O", "O", "O", "O", "O", "O", "Zr", "Zr", "Zr", "Zr", "Zr", "Zr", "O", "O", "O", "O", "O", "O", "Ca", "Ca", "Ca", "Ca", "Ca", "Ca", "O", "O", "O", "O", "O", "O", "O", "O", "O", "O", "O", "O", "Zr", "Zr", "Zr", "Zr", "Zr", "Zr", "O", "O", "O", "O", "O", "O", "Pd", "Pd", "Pd", "Pd", "Pd", "Pd", "Pd", "Pd", "Cu", "Cu", "Cu", "Cu", "Cu", "Cu", "Cu", "Cu", "Pd", "Pd", "Pd", "Pd", "Pd", "Pd", "Pd", "Pd", "Cu", "Cu", "Cu", "Cu", "Cu", "Cu", "Cu", "Cu", "Pd", "Pd", "Pd", "Pd", "Pd", "Pd", "Pd", "Pd", "Cu", "Cu", "Cu", "Cu", "Cu", "Cu", "Cu", "Cu", "Pd", "Pd", "Pd", "Pd", "Pd", "Pd", "Pd", "Pd", "Cu", "Cu", "Cu", "Cu", "Cu", "Cu", "Cu", "Cu"], "positions_angstrom": [[-8.388, 5.418, 19.672], [-2.713, 5.384, 19.753], [-13.926, 5.424, 19.699], [-11.112, 2.54, 19.698], [-5.64, 2.506, 19.752], [0.035, 2.545, 19.67], [-7.837, 3.156, 19.864], [-2.193, 3.039, 19.892], [-13.258, 3.213, 19.817], [-6.161, 0.159, 19.891], [-0.518, 0.282, 19.862], [-11.779, 0.332, 19.818], [-9.46, 1.166, 18.32], [-3.865, 1.107, 18.372], [-15.002, 1.185, 18.325], [-10.044, 4.058, 18.32], [-4.486, 3.985, 18.372], [-15.581, 4.049, 18.324], [-8.352, 2.866, 17.896], [-2.795, 2.831, 17.913], [-13.868, 2.882, 17.895], [-11.174, 5.758, 17.895], [-5.556, 5.708, 17.914], [-16.69, 5.746, 17.896], [-7.286, 4.644, 17.439], [-1.734, 4.64, 17.518], [-12.872, 4.683, 17.397], [-6.614, 1.762, 17.516], [-1.063, 1.769, 17.439], [-12.172, 1.804, 17.398], [-8.298, 0.287, 15.856], [-2.711, 0.281, 15.872], [-13.864, 0.316, 15.827], [-5.638, 3.159, 15.872], [-0.05, 3.166, 15.855], [-11.177, 3.192, 15.828], [-8.924, 2.634, 15.873], [-3.381, 2.618, 15.893], [-14.498, 2.646, 15.864], [-10.545, 5.523, 15.863], [-4.968, 5.495, 15.893], [-16.118, 5.512, 15.875], [-6.656, 1.717, 14.347], [-1.099, 1.72, 14.336], [-12.216, 1.74, 14.312], [-7.249, 4.598, 14.336], [-1.692, 4.594, 14.348], [-12.826, 4.618, 14.311], [-11.131, 0.006, 13.873], [-5.565, -0.009, 13.88], [-16.698, -0.006, 13.87], [-8.344, 2.871, 13.87], [-2.783, 2.869, 13.88], [-13.91, 2.884, 13.873], [-10.039, 4.01, 13.437], [-4.476, 4.009, 13.432], [-15.615, 4.012, 13.425], [-9.428, 1.134, 13.424], [-3.871, 1.131, 13.432], [-15.003, 1.133, 13.437], [-8.423, 5.455, 11.866], [-2.859, 5.455, 11.866], [-13.988, 5.455, 11.866], [-11.053, 2.578, 11.866], [-5.488, 2.578, 11.866], [-16.618, 2.578, 11.866], [-7.742, 3.12, 11.866], [-2.177, 3.12, 11.866], [-13.307, 3.12, 11.866], [-6.17, 0.242, 11.866], [-0.605, 0.242, 11.866], [-11.734, 0.242, 11.866], [-9.476, 1.182, 10.366], [-3.911, 1.182, 10.366], [-15.04, 1.182, 10.366], [-10.001, 4.059, 10.365], [-4.437, 4.059, 10.365], [-15.566, 4.059, 10.365], [-8.345, 2.863, 9.888], [-2.78, 2.863, 9.888], [-13.91, 2.863, 9.888], [-11.132, 5.741, 9.888], [-5.567, 5.741, 9.888], [-0.002, 5.741, 9.888], [-7.23, 4.584, 9.385], [-1.665, 4.584, 9.385], [-12.795, 4.584, 9.385], [-6.682, 1.706, 9.384], [-1.117, 1.706, 9.384], [-12.247, 1.706, 9.384], [-8.19, 0.254, 7.749], [-2.625, 0.254, 7.749], [-13.755, 0.254, 7.749], [-5.721, 3.131, 7.749], [-0.157, 3.131, 7.749], [-11.286, 3.131, 7.749], [-8.982, 2.656, 7.872], [-3.417, 2.656, 7.872], [-14.546, 2.656, 7.872], [-10.495, 5.534, 7.872], [-4.93, 5.534, 7.872], [-16.06, 5.534, 7.872], [-6.766, 1.574, 6.319], [-1.201, 1.574, 6.319], [-12.33, 1.574, 6.319], [-7.146, 4.452, 6.319], [-1.581, 4.452, 6.319], [-12.711, 4.452, 6.319], [-11.0, 0.012, 5.963], [-5.436, 0.012, 5.963], [-16.565, 0.012, 5.963], [-8.476, 2.89, 5.963], [-2.911, 2.89, 5.963], [-14.04, 2.89, 5.963], [-10.056, 3.999, 5.5], [-4.492, 3.999, 5.5], [-15.621, 3.999, 5.5], [-9.42, 1.121, 5.5], [-3.855, 1.121, 5.5], [-14.985, 1.121, 5.5], [-16.884, 6.384, 22.052], [-12.363, 6.373, 22.109], [-8.448, 6.407, 22.382], [-20.718, 6.508, 22.352], [-16.609, 3.523, 22.394], [-12.717, 3.493, 22.079], [-8.186, 3.513, 22.073], [-21.028, 3.63, 22.337], [-18.807, 4.859, 22.462], [-14.664, 5.114, 22.433], [-10.428, 4.772, 22.328], [-6.191, 5.326, 21.778], [-18.861, 8.198, 21.775], [-14.647, 7.642, 22.33], [-10.412, 7.988, 22.433], [-6.255, 7.747, 22.458], [-18.759, 6.454, 24.381], [-14.485, 6.39, 24.52], [-10.407, 6.375, 24.413], [-6.247, 6.31, 24.42], [-18.691, 3.434, 24.429], [-14.59, 3.498, 24.41], [-10.424, 3.514, 24.523], [-6.224, 3.573, 24.39], [-16.66, 5.054, 24.382], [-12.482, 4.907, 24.268], [-8.348, 4.866, 24.349], [-20.769, 4.958, 24.448], [-16.604, 7.705, 24.339], [-12.475, 7.846, 24.274], [-8.297, 7.9, 24.39], [-20.883, 7.862, 24.447], [-16.651, 6.386, 26.55], [-12.478, 6.386, 26.55], [-8.304, 6.386, 26.55], [-20.825, 6.386, 26.55], [-16.651, 3.508, 26.55], [-12.478, 3.508, 26.55], [-8.304, 3.508, 26.55], [-20.825, 3.508, 26.55], [-18.738, 4.947, 26.55], [-14.564, 4.947, 26.55], [-10.391, 4.947, 26.55], [-6.217, 4.947, 26.55], [-18.738, 7.824, 26.55], [-14.564, 7.824, 26.55], [-10.391, 7.824, 26.55], [-6.217, 7.824, 26.55], [-18.738, 6.386, 28.648], [-14.564, 6.386, 28.648], [-10.391, 6.386, 28.648], [-6.217, 6.386, 28.648], [-18.738, 3.508, 28.648], [-14.564, 3.508, 28.648], [-10.391, 3.508, 28.648], [-6.217, 3.508, 28.648], [-16.651, 4.947, 28.648], [-12.478, 4.947, 28.648], [-8.304, 4.947, 28.648], [-20.825, 4.947, 28.648], [-16.651, 7.824, 28.648], [-12.478, 7.824, 28.648], [-8.304, 7.824, 28.648], [-20.825, 7.824, 28.648]]}, "run_times": ["search of a film's placings with PET-MAD (184 atoms): 145 s on 16 vCPUs (AMD EPYC).", "r²SCAN+rVV10 relaxation of a slab, 5 runs (64 to 184 atoms): 76 to 1,043 s each on 16 vCPUs (AMD EPYC, Intel Xeon).", "r²SCAN+rVV10 levels of a slab (184 atoms): 258 s on 16 vCPUs (AMD EPYC)."]}